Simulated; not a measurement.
{"formula": "Rb2YScTe4", "space_group": "P2/m", "property": "point defect", "of": {"defect": "Zr on Y's site"}, "method": {"name": "HSE06 supercell at one k-point, with the atoms held where r²SCAN+rVV10 left them after a search in PBEsol, and corrected for its size", "program": "VASP 6.6.1, with our DFT code for the band gap and the permittivities, and pydefect 0.10.1 for the correction"}, "notes": ["Charges from +1 to −3 were calculated, in a supercell of 48 atoms whose images lie 9.8 Å apart. There, at one mean-value k-point, away from Γ, VASP relaxed 20 defect structures with PBEsol, and then, with r²SCAN+rVV10, the best at each charge that the defect held. A relaxation stops, often at its first step in the second functional, once it is predicted to gain under 4 meV more in the first or 8 meV in the second, and that gain is counted. One that runs out of steps may have up to 50 meV left. The size correction (after Kumagai and Oba) uses a static permittivity of 7.7 to 15.2 by axis.", "Where Zr has a partly filled d or f shell, its levels are less sure, since its structures and spins come from semilocal functionals, and a hybrid too can misplace such a shell.", "Only the nearest neighbours are listed, so longer bonds may be left out.", "The remaining notes are on the crystal's structure and ground state.", "The gap in r²SCAN+rVV10 is typically 20 to 30% too narrow, by our tests.", "With spin–orbit coupling a gap in r²SCAN+rVV10 is usually too narrow, so it needn't be nearer the real one than the gap without."], "structure": {"cell": {"a": 7.622, "b": 4.396, "c": 8.789, "beta": 106.77}, "sites": [["Rb", "1a", 0, 0, 0], ["Rb", "1e", 0.5, 0.5, 0], ["Y", "1f", 0, 0.5, 0.5], ["Sc", "1g", 0.5, 0, 0.5], ["Te", "2m", 0.2433, 0, 0.6993], ["Te", "2n", 0.2786, 0.5, 0.306]], "relaxed_in": "r²SCAN+rVV10", "starting_structure": "a calculated one from the Alexandria database"}, "values": {"host_band_gap_eV": 1.76, "stable_charges": [1, 0], "transition_levels": [{"charges": "+1/0", "above_valence_band_eV": 1.22, "below_conduction_band_eV": 0.54}]}, "ground_state": {"method": "r²SCAN+rVV10", "program": "our DFT code", "energy_above_hull_meV_per_atom": 8, "magnetic_order": "none"}, "notes_on_the_results": {"notes": ["VASP then ran HSE06 on six of the defect's structures and on the perfect cell, with the atoms held. Those are the states that were stable in r²SCAN or might become so, with any other spin that lay lowest in PBEsol but that neither of the two could hold, and the hybrid hasn't tested any other charge. The valence-band top is the perfect cell's highest level, moved by r²SCAN's step from its k-point to the true top, and the gap of 1.8 eV is HSE06's by our DFT code. These values leave out spin–orbit coupling, which narrows the ground state's gap by 0.29 eV.", "As the Fermi level rises through the gap, the defect's charge goes from +1 to 0. (+1/0) lies 1.22 eV above the valence-band top and 0.54 eV below the conduction-band bottom. No negative state was found to be stable in the gap (though the crossing (0/−1) lies only 0.13 eV inside the conduction band).", "Counting from the valence-band top, the study from r²SCAN+rVV10's energies, in the same gap, has (+1/0) at 1.19 eV; (0/−1) at 1.67 eV.", "At a charge of +1, it has 6 Te at 2.94 Å, where Y had 6 Te at 3.08 Å. At a charge of 0, with one unpaired electron and 83% of the atoms' spin on one Zr, it has 6 Te at 2.97 to 2.99 Å, where Y had 6 Te at 3.08 Å.", "In HSE06 some of the charge is in a band at a charge of −3, so that state is left out."], "on_the_method": {"known_error": "Twenty donors' levels were 0.13 eV from measured ones on average, but the eight deeper than 0.1 eV were 0.3 off and the worst 1.2."}}, "run_times": {"this_property": ["Our DFT code, r²SCAN single point, 2 runs (8 atoms): 12 s (36 k-points) and 16 s (140 k-points) on 4 vCPUs (Intel Xeon).", "Our DFT code, r²SCAN single point with band energies (8 atoms, 36 k-points, bands at 96 k-points): 5 s on 16 vCPUs (AMD EPYC).", "Our DFT code, r²SCAN single point with band energies, 2 runs (8 atoms): 12 s (36 k-points, bands at 21 k-points) and 15 s (72 k-points, bands at 4 k-points) on 4 vCPUs (Intel Xeon).", "Our DFT code, HSE06 single point with band energies (8 atoms, 48 k-points, bands at 2 k-points): 2.4 min on 16 vCPUs (Intel Xeon).", "Our DFT code, r²SCAN DFPT Γ-point phonons, permittivity and Born charges with their ground state (8 atoms, 80 k-points, further k-points of its own for the field's response): 43 s on 16 vCPUs (AMD EPYC).", "pydefect, finite-size charge corrections, 33 runs: 2 to 6 s each on 4 vCPUs (AMD EPYC), summing to 1.9 min.", "Its runs, timed or not, include those on the perfect crystal, and the semilocal search for the defect's structures."]}}